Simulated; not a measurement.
{"formula": "Eu2AmTaO6", "space_group": "P2_1/c", "property": "electric field gradients and quadrupole couplings", "method": {"name": "r²SCAN", "program": "dft", "known_error": "In our tests on 74 crystals, none a known magnet or with a U, 83 quadrupole couplings lay typically 10% from the measured ones, but small ones can be far off, and in four salts with nearly degenerate d orbitals Fe's Mössbauer splittings were mostly 1.6 to 3 times too large."}, "notes": ["The gradients are for atoms at rest. Vzz is the tensor's principal value of largest size. A coupling is the size of eQVzz/h, for the isotope's tabulated quadrupole moment Q (Stone, IAEA, INDC(NDS)-0833, 2021). A site's number counts its element's sites in the structure's order.", "Spin–orbit coupling is left out, which can move the gradients at and beside Eu, Am and Ta. In our tests it moved some heavy elements' by next to nothing, and Bi's in Bi₂Se₃ by over half.", "We haven't compared a gradient at Eu with measurement, so the known error doesn't cover it.", "The gradients are those of the magnetic state, whose order, uneven filling of the orbitals or slight distortion can give a site a gradient or an asymmetry that the structure's symmetry forbids. Where it makes a site's atoms differ, the largest is given. An NQR line leaves out the hyperfine field of that order, which would split it.", "The remaining notes are on the crystal's structure and ground state.", "Nearly all the compounds of Am from which the hull is built are copies of like elements' compounds, so a missing competing phase is likelier than usual.", "r²SCAN can make the volume of a compound of divalent Eu 5% too small.", "A partly filled 5f shell has several states in r²SCAN, and a calculation can end in one that is up to 0.1 eV per atom above the lowest, with another gap and another ranking of the magnetic orders. In our tests against measurement, r²SCAN bound trivalent americium too weakly, by about 0.8 eV for each Am atom, and tetravalent by 0.4. So it can make americium divalent where it really isn't.", "The ground state's moments on americium are the spins alone, without the orbital moments that spin–orbit coupling brings. In trivalent americium, the usual kind, the orbital moment cancels the spin, so americium may really have no moment.", "With spin–orbit coupling a gap in r²SCAN is usually too narrow, so it needn't be nearer the real one than the gap without.", "r²SCAN can choose the wrong magnetic order, or give one to a crystal that really has none."], "caution": "Some of these results are doubtful; see the notes after them.", "values": {"sites": {"Eu": {"Vzz_1e21_V_per_m2": -12.3, "asymmetry": 0.91, "isotope": "151Eu", "quadrupole_coupling_size_MHz": 269, "highest_NQR_line_MHz": 72.1}, "Am": {"Vzz_1e21_V_per_m2": null}, "Ta": {"Vzz_1e21_V_per_m2": -4.61, "asymmetry": 0.9, "isotope": "181Ta", "quadrupole_coupling_size_MHz": 354, "highest_NQR_line_MHz": 69.2}, "O1": {"Vzz_1e21_V_per_m2": -0.55, "asymmetry": 0.62, "Vzz_axis": "at 89° to its shortest bond (to Ta)", "isotope": "17O", "quadrupole_coupling_size_MHz": 0.343, "highest_NQR_line_MHz": 0.097}, "O2": {"Vzz_1e21_V_per_m2": 1.31, "asymmetry": 0.54, "Vzz_axis": "at 88° to its shortest bond (to Ta)", "isotope": "17O", "quadrupole_coupling_size_MHz": 0.811, "highest_NQR_line_MHz": 0.231}, "O3": {"Vzz_1e21_V_per_m2": -1.42, "asymmetry": 0.95, "Vzz_axis": "at 89° to its shortest bond (to Ta)", "isotope": "17O", "quadrupole_coupling_size_MHz": 0.878, "highest_NQR_line_MHz": 0.234}}}, "structure": {"cell": {"a": 5.796, "b": 5.989, "c": 10.115, "beta": 124.53}, "sites": [["Eu", "4e", 0.2656, 0.0542, 0.748], ["Am", "2a", 0, 0, 0], ["Ta", "2d", 0.5, 0, 0.5], ["O", "4e", 0.1615, 0.0446, 0.2754], ["O", "4e", 0.2796, 0.6828, 0.0567], ["O", "4e", 0.3936, 0.2238, 0.0666]], "relaxed_in": "r²SCAN", "starting_structure": "a guess, made by putting other elements into another crystal's structure, with its cell estimated from like compounds, by learned potentials and a fit to DFT's volumes"}, "ground_state": {"method": "r²SCAN", "program": "dft", "energy_above_hull_meV_per_atom": 7, "magnetic_order": "ferromagnetic"}, "notes_on_the_results": {"notes": ["In 10²¹ V/m², Vzz comes out as +9.77 (asymmetry 0.28) at Am. That isn't given as a value, since the f shell may be partly filled, and this calculation can't be relied on for which of its orbitals are filled.", "By Löwdin's projections, O1's p orbital along the axis of Vzz holds 1.66 electrons, and the two across it 1.64 each on average; O2's p orbital along the axis of Vzz holds 1.64 electrons, and the two across it 1.65 each on average; O3's p orbital along the axis of Vzz holds 1.67 electrons, and the two across it 1.64 each on average. These counts move charge from anions to cations, so they compare only between sites with like neighbours, and to about 0.03 electron. In our tests an imbalance of under 0.2 electron followed the gradient poorly.", "Where the asymmetry is near 1, Vzz's sign and axis say little.", "The remaining notes are on the crystal's structure and ground state.", "r²SCAN puts europium's filled 4f states too high, so the real gap may be much wider than r²SCAN's. r²SCAN puts the filled 5f levels of americium too high and the empty ones too low, so the real gap may be much wider than r²SCAN's, as it was by 1.5 to 2 eV in our tests of three dioxides."]}, "run_times": {"this_property": ["r²SCAN single point with electric field gradients (20 atoms, 160 k-points, spin-polarised): 8.4 min on 16 vCPUs (Intel Xeon).", "r²SCAN single point (20 atoms, 160 k-points, spin-polarised): 5.2 min on 16 vCPUs (Intel Xeon).", "Together these used 3.6 vCPU-hours."]}}